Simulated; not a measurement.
{"formula": "Li2BaSi", "space_group": "Pmmn", "property": "surface energy and work function", "of": {"face": "(0 1 1)", "termination": "LiBa, with Si at 1.36 Å beneath it as cut"}, "method": {"name": "r²SCAN on a slab", "program": "dft", "known_error": "In our r²SCAN tests, work functions were 0.2 eV too low on average and up to 0.7 (37 faces of 16 crystals), and five elements' mean surface energies within 21% of measurement; compounds' are untested."}, "notes": ["The surface stress is rough: in our test on one face of a metal, it went from 0.8 to 1.9 N/m with the mesh and the thickness.", "The slab is bare and stoichiometric. A learned potential (PET-OMat) chose its cut and starting positions, from which r²SCAN relaxed it. A reconstruction may have been missed, and no other thickness was tried."], "caution": "The crystal's structure or ground state is in some doubt; see the notes after the results.", "structure": {"origin_choice": 2, "cell": {"a": 4.665, "b": 6.731, "c": 6.305}, "sites": [["Li", "4e", 0.25, 0.0501, 0.0887], ["Ba", "2a", 0.25, 0.25, 0.5956], ["Si", "2b", 0.25, 0.75, 0.8085]], "relaxed_in": "r²SCAN", "starting_structure": "a measured one from the Crystallography Open Database", "slab": {"atoms": 24, "thickness_A": 13.8, "surface_cell": {"a": 4.66, "b": 9.22, "gamma": 90.0}}}, "values": {"surface_energy_J_per_m2": 0.5, "work_function_eV": 1.77, "tensile_surface_stress_averaged_over_directions_N_per_m": 0.5, "outer_atoms_move_out_from_slab_middle_A": {"Ba": -0.13, "Li": -0.14}}, "ground_state": {"method": "r²SCAN", "program": "dft", "energy_above_hull_meV_per_atom": 0, "magnetic_order": "none"}, "notes_on_the_results": {"notes": ["The cut breaks 18.6 Li–Ba (3.39 to 3.67 Å), 4.6 Ba–Ba (4.27 Å), 4.6 Ba–Si (3.62 Å), 4.6 Li–Li (2.67 Å) and 4.6 Li–Si (2.68 Å) bonds per nm², for the two new faces together.", "The remaining notes are on the crystal's structure and ground state.", "The ground state's bands, in r²SCAN, touch or overlap only slightly, and that functional can close a real gap."]}, "run_times": {"this_property": ["The learned potential PET-OMat, first guess at the structure, which DFT may not use (8 atoms): 7 s on 4 vCPUs (Intel Xeon).", "The learned potential PET-OMat, screening and relaxations of candidate slabs, 4 runs (at most 112 atoms): from 33 s (1 face) to 2.5 min (12 faces) on 16 vCPUs (AMD EPYC), summing to 4.6 min.", "r²SCAN relaxation in a fixed cell, 3 runs (cell with vacuum): from 16 s (16 atoms, 48 k-points, 4 steps) to 30 s (24 atoms, 32 k-points, 6 steps) on 16 vCPUs (AMD EPYC), summing to 63 s.", "r²SCAN single point, 6 runs: from 10 s (8 atoms, 1,188 k-points) to 22 s (24 atoms, 72 k-points, cell with vacuum) on 16 vCPUs (AMD EPYC), summing to 85 s.", "r²SCAN single point with band energies (16 atoms, 108 k-points, bands at 22 k-points, cell with vacuum): 15 s on 16 vCPUs (AMD EPYC).", "Together these used 2.0 vCPU-hours.", "These runs were for 3 cuts of its faces together."]}}